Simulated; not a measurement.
{"formula": "TlBaSCl", "space_group": "R3m", "property": "refractive index and optical absorption", "method": {"name": "r²SCAN+rVV10 by independent particles, moved to HSE06's gap, without excitons, local fields, phonons or spin–orbit coupling", "program": "dft", "known_error": "In our tests on 54 crystals with direct gaps over 1.2 eV, it missed the refractive index measured below the gap by 3% on average, while Abbe numbers were about a quarter too high, and absorption near the edge was often only half the measured."}, "notes": ["Local fields would lower the index and the absorption most for light polarised perpendicular to its layers. In our tests on four layered semiconductors, that index less the one within the layers was 0.2 to 0.6 too high, so a large birefringence may be half the real one, and a small one many times too small or of the wrong sign. If p, d or f levels of Tl form a band edge, spin–orbit coupling mixes them, which can shrink the spread between polarisations.", "The onsets share the error of HSE06's gap. In our tests on 150 semiconductors to which it gave 1 to 4 eV, HSE06 missed the measured gap by 0.3 eV on average, and was up to about 1 eV too narrow in ionic ones.", "In our tests on five halides of Tl or Pb, HSE06's gap with the coupling was 0.4 to 1.0 eV narrower than the measured one.", "Coordinates of k are in the reciprocal axes of the conventional cell.", "The remaining notes are on the crystal's structure and ground state.", "Without spin–orbit coupling, the gap in r²SCAN+rVV10 of a halide of Tl or Pb is typically about 10% too narrow.", "With spin–orbit coupling a gap in r²SCAN+rVV10 is usually too narrow, so it needn't be nearer the real one than the gap without."], "caution": "Some of these results are doubtful; see the notes after them.", "structure": {"cell": {"a": 4.478, "c": 23.009}, "sites": [["Tl", "3a", 0, 0, 0], ["Ba", "3a", 0, 0, 0.1861], ["S", "3a", 0, 0, 0.5933], ["Cl", "3a", 0, 0, 0.7784]], "relaxed_in": "r²SCAN+rVV10", "starting_structure": "a calculated one from the Alexandria database"}, "values": {"refractive_index_at_long_wavelengths": 2.13, "electronic_permittivity": 4.55, "refractive_index_at_589_nm": 2.24, "refractive_index_at_589_nm_by_polarisation": {"across c": 2.25, "along c": 2.21}, "birefringence_at_long_wavelengths": 0.032, "birefringence_at_589_nm": 0.041, "abbe_number": 14, "onset_of_direct_absorption_at_1_per_μm_eV": 3.69, "onset_above_band_gap_eV": 0.24, "onset_of_direct_absorption_at_10_per_μm_eV": 4.0, "direct_absorption_at_589_nm_per_μm": 0, "efficiency_of_an_ideal_solar_cell_0.5_μm_thick_by_direct_absorption_percent": 0.8}, "ground_state": {"method": "r²SCAN+rVV10", "program": "dft", "energy_above_hull_meV_per_atom": 80, "magnetic_order": "none"}, "notes_on_the_results": {"notes": ["Every transition is moved up by 0.43 eV, which makes the least direct gap 3.44 eV, as in HSE06. That is also its band gap.", "The transition across r²SCAN+rVV10's least direct gap, at the zone-boundary point k = (0, 0, 1.5), is allowed: its Kane energy 2|p|²/m is 1.22 eV, as a mean over polarisations (0.00 across c and 3.7 along c).", "Some polarisation reaches 1 per μm at 3.48 eV, and at 3.92 eV all of them do, a spread of 0.45 eV. By axis, it is first reached at 3.92 eV across c and 3.48 eV along c.", "Up to 10 eV, the mean ε₂, smoothed by 0.1 eV, has peaks of 12 at 4.9 eV, 8.1 at 6.0 eV, 6.6 at 6.6 eV and 3.8 at 8.4 eV.", "Spin–orbit coupling, which is left out, narrows the least direct gap by 0.14 eV, and may move the onsets by as much."]}, "run_times": {"this_property": ["HSE06 single point with band energies (4 atoms, 49 k-points, bands at 3 k-points): 13 s on 16 vCPUs (Intel Xeon).", "r²SCAN+rVV10 single point with independent-particle optics (4 atoms, 196 k-points, 47 bands, k·p interpolation between the k-points): 39 s on 4 vCPUs (Intel Xeon).", "r²SCAN+rVV10 single point with independent-particle optics (4 atoms, 196 k-points, 1 k-point for the optics, 16 empty bands): 33 s on 4 vCPUs (Intel Xeon).", "Together these used 8.3 vCPU-minutes."]}}